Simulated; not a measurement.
{"formula": "CsF2", "space_group": "I4/mmm", "property": "phonon spectrum", "method": {"name": "harmonic phonons by finite displacements in r²SCAN", "program": "The DFT code for the forces and phonopy 4.13 for the interpolation, with our own scripts for the force constants and sums", "known_error": "In our tests of r²SCAN on magnetic insulators, mostly with a U, the highest optical frequency at Γ, without any longitudinal shift, was typically 1% from the measured one and at worst 35% (17 crystals), and the entropy, which lacks the spins' part, up to 22% too low (4)."}, "notes": ["The force constants are from frozen waves at 14 distinct wavevectors, on a superlattice that is at least 11 Å across.", "Its magnetic state has less symmetry than its space group, as has any distortion that comes with it, which can split modes, and where it makes two kinds of one named point, the softer is listed.", "The LO–TO splitting is from Born charges and ε∞ found by perturbation theory with PBEsol, on the crystal as relaxed in PBEsol, so the longitudinal modes and the highest frequency are less sure than the rest.", "The sums over the modes are given whether or not the crystal survives to each temperature, and leave out anharmonicity, thermal expansion and the spins' part.", "An instability between the calculated wavevectors could be missed, as could a weak one to a uniform strain.", "The Debye temperature is that of a Debye spectrum with the same mean frequency, and can lie far from the usual one, which rests on the sound waves.", "The dispersion's lines are in the reciprocal axes of the conventional cell, and run from Γ up to the wave that doubles the primitive cell. A point with * is interpolated, which is least sure for the lowest branches, and can make a real mode imaginary. At ζ = 0 the longitudinal modes have their shift for that direction. The moments make some equivalent directions unlike. Each line is only one of those, and its indices don't say which.", "Wavevectors q are in the reciprocal axes of the conventional cell.", "The remaining notes are on the crystal's structure and ground state.", "Where the moments lie on non-metals, the gap in r²SCAN can be far narrower than a hybrid functional's.", "r²SCAN can choose the wrong magnetic order, or give one to a crystal that really has none."], "values": {"has_imaginary_modes": false, "highest_frequency_cm-1": 423, "optical_frequencies_at_gamma_cm-1": [113, 113, 118, 118, 118, 422], "frequencies_at_zone_boundary_cm-1": {"q = (0, 0, 1)": [28, 28, 72, 116, 116, 117, 117, 123, 423], "q = (1/2, 1/2, 0)": [44, 44, 66, 115, 117, 117, 123, 124, 421], "q = (1/2, 0, 1/2)": [52, 53, 90, 108, 112, 112, 117, 153, 420]}, "dispersion_cm-1": {"(ζ, 0, 0)": {"ζ = 0": [0, 0, 0, 113, 117, 118, 118, 184, 422], "ζ = 1/4*": [22, 34, 57, 109, 111, 115, 122, 174, 422], "ζ = 1/2": [46, 52, 86, 109, 112, 112, 124, 153, 421], "ζ = 3/4*": [43, 65, 65, 113, 114, 117, 123, 130, 422], "ζ = 1": [28, 28, 72, 116, 116, 117, 117, 123, 423]}, "(ζ, ζ, 0)": {"ζ = 0": [0, 0, 0, 113, 117, 118, 118, 184, 422], "ζ = 1/8*": [14, 18, 44, 112, 113, 118, 120, 176, 422], "ζ = 1/4": [28, 33, 74, 110, 114, 120, 121, 153, 422], "ζ = 3/8*": [39, 41, 78, 113, 115, 119, 123, 129, 421], "ζ = 1/2": [44, 44, 66, 115, 117, 117, 123, 124, 421]}, "(0, 0, ζ)": {"ζ = 0": [0, 0, 0, 113, 113, 118, 118, 142, 422], "ζ = 1/4*": [11, 11, 33, 113, 113, 118, 118, 140, 422], "ζ = 1/2": [20, 20, 60, 114, 114, 118, 118, 134, 422], "ζ = 3/4*": [26, 26, 71, 115, 115, 118, 118, 125, 423], "ζ = 1": [28, 28, 72, 116, 116, 117, 117, 123, 423]}}, "density_of_states": {"bin_width_cm-1": 25, "percent_of_modes": [1, 11, 16, 5, 45, 8, 3, 0, 0, 0, 0, 0, 0, 0, 0, 0, 11]}, "mean_frequency_cm-1": 132, "mean_frequency_by_element_cm-1": {"Cs": 62, "F": 167}, "debye_temperature_of_the_mean_frequency_K": 253, "widest_gap_cm-1": 236, "branch_groups": [{"branches": 3, "range_cm-1": [0, 90], "kinetic_energy_percent": {"Cs": 90, "F": 10}}, {"branches": 5, "range_cm-1": [108, 184], "kinetic_energy_percent": {"F": 94}}, {"branches": 1, "range_cm-1": [420, 423], "kinetic_energy_percent": {"F": 100}}], "zero_point_energy_meV_per_atom": 24.6, "vibrational_free_energy_meV_per_atom": {"50 K": 23, "100 K": 16, "200 K": -12, "298 K": -51, "600 K": -214, "1000 K": -489}, "vibrational_entropy_J_per_K_mol_atoms": {"50 K": 7.9, "100 K": 18.9, "200 K": 33.4, "298 K": 42.7, "600 K": 59.6, "1000 K": 72.3}, "isochoric_heat_capacity_J_per_K_mol_atoms": {"50 K": 12.3, "100 K": 18.9, "200 K": 22.6, "298 K": 23.7, "600 K": 24.6, "1000 K": 24.8}, "isochoric_specific_heat_at_298_K_J_per_g_K": 0.416, "mean_on_site_force_constant_N_per_m": {"Cs": 36, "F": 46}, "rms_displacement_along_one_axis_at_298_K_Å": {"Cs": 0.157, "F": 0.19}, "rms_displacement_along_one_axis_at_0_K_Å": {"Cs": 0.049, "F": 0.085}, "rms_displacement_by_axis_at_298_K_Å": {"Cs": {"c": 0.164, "perpendicular to c": 0.154}, "F": {"c": 0.164, "perpendicular to c": 0.202}}}, "structure": {"cell": {"a": 4.18, "c": 7.905}, "sites": [["Cs", "2a", 0, 0, 0], ["F", "4e", 0, 0, 0.3762]], "relaxed_in": "r²SCAN", "starting_structure": "a calculated one from the Alexandria database"}, "ground_state": {"method": "r²SCAN", "program": "dft", "energy_above_hull_meV_per_atom": 0, "magnetic_order": "antiferromagnetic"}, "notes_on_the_results": {"notes": ["The optical frequencies at Γ are without the shift of the longitudinal modes, which takes none above the highest.", "The zone's boundary is listed only where a wave doubles the cell. The softest mode there has 82% of its kinetic energy on Cs and 18% on F, and moves the atoms mostly perpendicular to c. Cs moves furthest.", "The forces are those of its calculated antiferromagnetic order at 0 K."]}, "run_times": {"this_property": ["r²SCAN single point, 13 runs (6 atoms, 128 k-points, spin-polarised): 15 to 32 s each on 4 vCPUs (Intel Xeon), summing to 4.5 min.", "r²SCAN single point, 54 runs (spin-polarised): from 7 s (12 atoms, 64 k-points) to 46 s (24 atoms, 32 k-points) on 16 vCPUs (Intel Xeon), summing to 16 min.", "PBEsol single point, 2 runs (6 atoms, spin-polarised): 9 s (64 k-points) and 23 s (324 k-points) on 4 vCPUs (Intel Xeon).", "PBEsol relaxation (6 atoms, 64 k-points, spin-polarised, 6 steps): 16 s on 4 vCPUs (Intel Xeon).", "PBEsol single point with band energies (6 atoms, 324 k-points, bands at 141 k-points, spin-polarised): 11 s on 16 vCPUs (Intel Xeon).", "PBEsol single point with band energies (6 atoms, 324 k-points, bands at 18 k-points, spin-polarised): 18 s on 4 vCPUs (Intel Xeon).", "PBEsol DFPT permittivity and Born charges with their ground state (6 atoms, 120 k-points, further k-points of its own for the field's response, spin-polarised): 15 s on 16 vCPUs (Intel Xeon).", "phonopy, phonon spectrum and thermal properties from given force constants (3 atoms): 2 s on 4 vCPUs (AMD EPYC).", "phonopy, phonon density of states from given force constants (3 atoms): 2 s on 4 vCPUs (AMD EPYC).", "phonopy, phonon dispersion from given force constants (3 atoms): 1 s on 4 vCPUs (AMD EPYC).", "Together these used 4.7 vCPU-hours."]}}